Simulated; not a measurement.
{"formula": "Cs2AgAlSb2", "space_group": "Ibam", "property": "Mössbauer parameters", "of": {"nucleus": "121Sb"}, "method": {"name": "r²SCAN+rVV10", "program": "dft", "known_error": "In our tests its isomer shifts missed 16 measured ones by 0.5 mm/s on average, and its quadrupole couplings missed 83 measured ones of various elements, three of them Sb's, by 10% in the median."}, "notes": ["The parameters are for atoms at rest. Velocities are for the γ ray of 37.13 keV. The coupling is eQVzz, for the ground level's tabulated quadrupole moment Q of −543 mb (Stone, IAEA, INDC(NDS)-0833, 2021).", "The isomer shift is against InSb, from the density at the nucleus by a straight line that is fitted to the measured shifts of 16 sites. In our tests that line put InSb itself at +0.47 mm/s, and not at zero. How well it ranks similar crystals hasn't been tested.", "Spin–orbit coupling is left out, which can move the gradients at and beside Sb. In our tests it moved some heavy elements' by next to nothing, and Bi's in Bi₂Se₃ by over half.", "Where the asymmetry is near 1, the signs and Vzz's axis say little.", "The remaining notes are on the crystal's structure and ground state.", "With spin–orbit coupling a gap in r²SCAN+rVV10 is usually too narrow, so it needn't be nearer the real one than the gap without."], "caution": "The crystal's structure or ground state is in some doubt; see the notes after the results.", "values": {"sites": {"Sb": {"isomer_shift_mm_per_s": 0.75, "quadrupole_coupling_mm_per_s": 1.79, "Vzz_1e21_V_per_m2": -4.09, "asymmetry": 0.94, "Vzz_axis": "at 66° to its shortest bond (to Al)"}}}, "structure": {"cell": {"a": 6.83, "b": 17.5, "c": 6.738}, "sites": [["Cs", "8j", 0.2234, 0.1747, 0], ["Ag", "4a", 0, 0, 0.25], ["Al", "4b", 0.5, 0, 0.25], ["Sb", "8j", 0.2227, 0.4124, 0]], "relaxed_in": "r²SCAN+rVV10", "starting_structure": "a calculated one from the Alexandria database"}, "ground_state": {"method": "r²SCAN+rVV10", "program": "dft", "energy_above_hull_meV_per_atom": 22, "magnetic_order": "none"}, "notes_on_the_results": {"notes": ["By Löwdin's projections, Sb's valence shell holds 1.53 s and 3.82 p electrons, of which the p orbital along the axis of Vzz holds 1.35 electrons, and the two across it 1.23 each on average. These counts move charge from anions to cations, so they compare only between sites with like neighbours, and to about 0.03 electron. In our tests an imbalance of under 0.2 electron followed the gradient poorly. In a few test crystals an s electron was worth about −19 mm/s of shift, and a p electron +1.", "The remaining notes are on the crystal's structure and ground state.", "In r²SCAN+rVV10, a gap as narrow as this crystal's is often half the real one, or less."]}, "run_times": {"this_property": ["r²SCAN+rVV10 single point with electric field gradients (12 atoms, 120 k-points): 24 s on 4 vCPUs (Intel Xeon).", "r²SCAN+rVV10 single point (12 atoms, 120 k-points): 31 s on 4 vCPUs (Intel Xeon).", "Together these used 3.7 vCPU-minutes."]}}